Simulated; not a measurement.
{"formula": "PdAu2Sb4", "space_group": "C2/m", "property": "electric field gradients and quadrupole couplings", "method": {"name": "r²SCAN", "program": "our DFT code", "known_error": "These runs use's own PAW data, which differ from the ground state's."}, "notes": ["The gradients are for atoms at rest. Vzz is the tensor's principal value of largest size. A coupling is the size of eQVzz/h, for the isotope's tabulated quadrupole moment Q (Stone, IAEA, INDC(NDS)-0833, 2021). A site's number counts its element's sites in the structure's order.", "Spin–orbit coupling is left out, which can move the gradients at and beside Au and Sb. In our tests it moved some heavy elements' by next to nothing, and Bi's in Bi₂Se₃ by over half."], "caution": "Some of these results are doubtful; see the notes after them.", "structure": {"cell": {"a": 12.923, "b": 4.269, "c": 7.257, "beta": 124.18}, "sites": [["Pd", "2a", 0, 0, 0], ["Au", "4i", 0.2738, 0, 0.2848], ["Sb", "4i", 0.0996, 0, 0.4528], ["Sb", "4i", 0.3682, 0, 0.0121]], "relaxed_in": "r²SCAN", "starting_structure": "a calculated one from the Alexandria database"}, "values": {"sites": {"Pd": {"Vzz_1e21_V_per_m2": 2.35, "asymmetry": 0.85, "isotope": "105Pd", "quadrupole_coupling_size_MHz": 37.5, "highest_NQR_line_MHz": 10.2}, "Au": {"Vzz_1e21_V_per_m2": 8.81, "asymmetry": 0.57, "Vzz_axis": "at 89° to its shortest bond (to Sb)", "isotope": "197Au", "quadrupole_coupling_size_MHz": 117, "highest_NQR_line_MHz": 61.4}, "Sb1": {"Vzz_1e21_V_per_m2": -10.5, "asymmetry": 0.4, "isotope": "121Sb", "quadrupole_coupling_size_MHz": 137, "highest_NQR_line_MHz": 40.0}, "Sb2": {"Vzz_1e21_V_per_m2": 8.14, "asymmetry": 0.49, "isotope": "121Sb", "quadrupole_coupling_size_MHz": 107, "highest_NQR_line_MHz": 30.7}}}, "ground_state": {"method": "r²SCAN", "program": "our DFT code", "energy_above_hull_meV_per_atom": 34, "magnetic_order": "none"}, "notes_on_the_results": {"notes": ["By Löwdin's projections in our DFT code, Au's d orbitals hold 9.60 electrons, and dxy + dx²−y² − (dxz + dyz)/2 − dz² is −0.08, with z along the axis of Vzz. These counts move charge from anions to cations, so they compare only between sites with like neighbours, and to about 0.03 electron. A positive imbalance makes Vzz more positive, but uneven p orbitals, which aren't counted, often outweigh it.", "The gradient at Pd is what is left of large parts that cancel. In our repeats of gradients over 0.3 × 10²¹ V/m² that passed our other checks, our DFT code's and VASP's sizes differed by over a quarter at 3 of 36 sites of Pd.", "The gradient at Au is less sure than the known error says. Those of linear gold(I) were 11 to 38% too small, and those of square-planar gold(III) up to 1.9 mm/s off, most of all where the measured one is near zero.", "At Pd, Sb1 and Sb2, a coarser mesh of k-points may change the gradient by up to a quarter, or by 0.04 × 10²¹ V/m² where it is small.", "Where the asymmetry is near 1, Vzz's sign and axis say little."]}, "run_times": {"this_property": ["Our DFT code, r²SCAN single point with electric field gradients (7 atoms, 2,400 k-points): 79 s on 16 vCPUs (Intel Xeon).", "Our DFT code, r²SCAN single point with electric field gradients on a coarser k-mesh as a check (7 atoms, 1,215 k-points): 1.7 min on 4 vCPUs (Intel Xeon).", "Our DFT code, r²SCAN single point (7 atoms, 540 k-points): 13 s on 16 vCPUs (AMD EPYC).", "Together these used 31 vCPU-minutes."]}}